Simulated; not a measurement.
{"property": "XPS core-level shifts at a defect", "host": "monoclinic ZrO₂", "formula": "ZrO2", "space_group": "P2_1/c", "defect": "Ca on a site of Zr next to Cl on a site of O", "symbol": "Ca_Zr–Cl_O(-1)", "charge": -1, "series": ["Core-level shifts of Ca in monoclinic ZrO₂", "Core-level shifts of Cl in monoclinic ZrO₂", "Core-level shifts of the host's atoms around a guest on a site of Zr next to Cl on a site of O in monoclinic ZrO₂"], "method": "Every value is calculated by DFT, and not measured, in the plane-wave PAW program VASP 6.6.1. The cell has 144 sites, on a lattice from r²SCAN in our DFT code, with one mean-value k-point, a cutoff of 410 eV and the PAW files Ca_sv, Cl_GW, O and Zr_sv. The start is the lowest state of this charge in an earlier search of many sites, shapes and spins, in r²SCAN and HSE06. Its relaxation is in the meta-GGA r²SCAN, as a closed shell. That state's bonds, charges and core levels are used to choose at most three atoms, within 5.5 Å of the defect. On that structure, r²SCAN, the screened hybrid HSE06 and the GGA PBEsol give each one's binding energy as the difference of two total energies (ΔSCF), without and with a whole core hole. Its electron leaves the cell, the valence electrons relax, and the atoms and the other core electrons are held. The hole has no spin, and there is no spin–orbit coupling. Such an energy holds a constant of the PAW file, so only its shift is given, from a reference in the same supercell. Our own code aligns each cell with the perfect one by its far atoms' core levels, and takes out the potential of a charged defect's images, as Kumagai and Oba's point charges (Phys. Rev. B 89, 195205) in the crystal's calculated static permittivity. Bader charges are from critic2, with the smooth valence density summed in the whole density's basins, so they can differ from all-electron ones. The warm-ups start from neutral atoms' density, which in a charged cell draws a harmless warning from VASP's mixer (BRMIX).", "definitions": "A positive shift is to a higher binding energy. It's that between two peaks of one sample, with one Fermi level, in the limit of few defects. A defect that moves the Fermi level also moves all the peaks together, which isn't counted. A charged defect's own potential is counted, with no screening by free carriers or by a nearby defect of the other sign. The initial-state part is from the Kohn–Sham core level in the ground state, and the screening part is the rest, which is negative where the electrons screen the hole better than at the reference. The final state is the one that an SCF with a closed shell reached, and there are no satellites, widths or intensities. Few atoms lie beside a dilute defect, so a shift doesn't show that its peak could be seen. A small v is a vacancy.", "lab_check": "This method missed its lab check, whose mark was a mean miss of 25%. On 36 shifts of a host's atom with one or two known bonds changed, r²SCAN's mean miss was 0.63 eV, or 56% of the measured shifts' mean size (59% in HSE06 and 52% in PBEsol). Of the 34 that were measured at 0.3 eV or more, it gave 33 the right sign and 1 almost no shift, but it gave the smaller shift of Si–H in silicon the wrong sign. All are lines of O, C, Si, Ge or As, so no metal's line was checked, and none was measured at a lone defect in a bulk crystal. They are of the same bond at a surface, at an interface or in a film, where its strain, screening and charge differ. Our shift was too large in 13 of the 14 where our defect was charged (mostly O–H), and too small in 15 of the 22 where it was neutral. On 6 shifts between two forms of a guest, mostly in heavily doped or implanted samples, r²SCAN's mean miss was 2.55 eV (89%), with every sign right. Most of that miss is from two shifts in SiO₂ between forms of opposite charge, which it made about 2.5 times too large.", "known_error": "In our tests in r²SCAN, a cell about twice as large moved 35 shifts at 16 charged defects by a mean 0.02 eV (1.5% of their mean size) and at most 0.08, and 12 shifts at 6 neutral ones by a mean 0.04 eV (6%) and at most 0.15, at a deep defect in silicon. A cutoff of 600 eV with harder PAW files for the light elements moved 20 shifts by a mean 0.01 eV (0.7%). Like atoms' core levels in the perfect cells differ by up to 0.04 eV, and mostly by under 0.01, so a shift of under 0.1 eV means little. Searching 61 defects again, with three times the random moves, found a lower state at 7 of their 183 stable charges (4%).", "notes": ["A list of an atom's neighbours stops at twelve or fourteen, and may skip mere contacts, so more atoms can lie within its range of lengths."], "lines": [{"line": "Ca 2p", "atom": "Ca1", "which": "the defect's own Ca", "neighbours_in_r²SCAN": "6 O at 2.21 to 2.44 Å and 1 Cl at 2.66 Å", "Bader_charge_in_r²SCAN_e": 1.56, "against": "the line of Ca_Zr(-2) in the same crystal", "shift_eV": {"r²SCAN": 0.5, "HSE06": 0.53, "PBEsol": 0.46}, "agreement_between_methods": "The three methods agree on the sign. They span 0.07 eV, or 14% of their mean size.", "parts_in_r²SCAN_eV": {"initial_state": 0.55, "screening": -0.05}, "alignment_and_images_included_in_r²SCAN_eV": 0.23, "reference_sites_in_r²SCAN": [{"neighbours": "7 O at 2.21 to 2.41 Å", "Bader_charge_e": 1.56}]}, {"line": "Cl 2p", "atom": "Cl2", "which": "the defect's own Cl", "neighbours_in_r²SCAN": "4 Zr at 2.43 to 3.25 Å, 9 O at 2.62 to 3.03 Å and 1 Ca at 2.66 Å", "Bader_charge_in_r²SCAN_e": -0.7, "against": "the line of Cl_O(+1) in the same crystal", "shift_eV": {"r²SCAN": -0.59, "HSE06": -0.62, "PBEsol": -0.57}, "agreement_between_methods": "The three methods agree on the sign. They span 0.05 eV, or 8% of their mean size.", "parts_in_r²SCAN_eV": {"initial_state": -0.65, "screening": 0.06}, "alignment_and_images_included_in_r²SCAN_eV": -0.38, "reference_sites_in_r²SCAN": [{"neighbours": "5 Zr at 2.43 to 3.29 Å and 9 O at 2.64 to 3.04 Å", "Bader_charge_e": -0.68}]}, {"line": "Zr 3d", "atom": "Zr10", "which": "the Zr whose bonds the defect changes most, or one of several such, which is on or near a site of its own, 2.5 Å from the nearest part of the defect", "neighbours_in_r²SCAN": "6 O at 2.07 to 2.21 Å and 1 Cl at 2.46 Å", "Bader_charge_in_r²SCAN_e": 2.58, "against": "the line of Zr in the perfect crystal", "shift_eV": {"r²SCAN": -0.22, "HSE06": -0.23, "PBEsol": -0.23}, "agreement_between_methods": "The three methods agree on the sign. They span 0.01 eV, or 4% of their mean size.", "parts_in_r²SCAN_eV": {"initial_state": -0.17, "screening": -0.05}, "alignment_and_images_included_in_r²SCAN_eV": -0.15, "reference_sites_in_r²SCAN": [{"neighbours": "7 O at 2.05 to 2.27 Å", "Bader_charge_e": 2.66}]}], "structure_in_r²SCAN": {"shape": "One Ca lies on a 7-fold site of Zr, with 6 O at 2.21 to 2.44 Å and 1 Cl at 2.66 Å. One Cl lies 0.74 Å from a 3-fold site of O, with 2 Zr at 2.43 to 2.46 Å, 9 O at 2.62 to 3.03 Å and 1 Ca at 2.66 Å. Those two atoms are 2.66 Å apart. The site of O that holds Cl is of kind 2 of 2, which has 3 Zr at 2.05 to 2.16 Å in the perfect crystal.", "largest_force_eV_per_Å": 0.03, "triplet_above_the_closed_shell_at_this_structure_and_k_point_eV": 4.22, "nearest_and_most_shifted_atoms": {"columns": "atom, x, y and z (Å from the defect's middle), Bader charge (e), and initial-state shift (eV; Ca 2p, Cl 2p, O 1s and Zr 3d) from its own site in the perfect crystal, or for one of the defect's own atoms from its reference", "rows": ["Ca1 0.262 -0.188 1.292 +1.56 +0.55", "Cl2 -0.262 0.188 -1.292 -0.70 -0.65", "O3 -0.942 1.550 1.924 -1.29 -0.68", "O4 1.009 -1.696 2.751 -1.35 -0.54", "O5 -1.688 -1.218 0.839 -1.29 -0.56", "O6 1.452 -1.765 -0.019 -1.34 -0.46", "O7 1.486 1.013 2.932 -1.35 -0.59", "Zr8 0.897 2.316 -1.500 +2.59 -0.07", "O9 1.909 1.172 0.111 -1.35 -0.52", "Zr10 -2.535 -0.687 -0.975 +2.58 -0.17", "O11 -1.216 -2.230 -1.637 -1.29 -0.25", "O12 0.107 1.671 -3.547 -1.30 -0.28", "O13 -2.917 0.908 -2.403 -1.36 -0.10", "O14 2.339 0.998 -2.470 -1.35 -0.20", "O15 1.778 -1.557 -2.635 -1.36 -0.21", "O16 -0.999 3.105 -1.655 -1.31 +0.04", "Zr17 -2.668 -2.728 1.647 +2.64 -0.32", "Zr18 -2.638 2.508 1.661 +2.64 -0.34"]}, "references": {"Ca_Zr(-2)": "One Ca lies on a 7-fold site of Zr, with 7 O at 2.21 to 2.41 Å.", "Cl_O(+1)": "One Cl lies 0.68 Å from a 3-fold site of O, with 3 Zr at 2.43 to 2.63 Å and 9 O at 2.64 to 3.04 Å. The site of O that holds Cl is of kind 2 of 2, which has 3 Zr at 2.05 to 2.16 Å in the perfect crystal."}, "primitive_cell_Å": ["5.1534 0.0000 -0.0098", "0.0000 5.2249 0.0000", "-0.8617 0.0000 5.2606"], "supercell_matrix": [[-1, -2, -1], [1, -2, 1], [-2, 1, 1]], "nearest_image_Å": 12.5}, "run_times": ["r²SCAN relaxation in VASP, with core levels and a triplet's single point, 3 runs (144 atoms): 763 to 2,804 s each on 16 vCPUs (AMD EPYC, Intel Xeon).", "r²SCAN relaxation of the perfect cell in VASP, with core levels and Bader charges (144 atoms): 405 s on 16 vCPUs (AMD EPYC).", "r²SCAN single point in VASP, and its Bader charges in critic2, 4 runs (144 atoms): 312 to 431 s each on 16 vCPUs (AMD EPYC).", "r²SCAN single points without a core hole and with each, in VASP, from a semilocal warm-up, 5 runs (144 atoms): 319 to 1,096 s each on 16 vCPUs (AMD EPYC, Intel Xeon).", "HSE06 single point without a core hole, in VASP, from a semilocal warm-up, 4 runs (144 atoms): 642 to 1,522 s each on 16 vCPUs (AMD EPYC, Intel Xeon).", "HSE06 single point with a core hole, in VASP, from a semilocal warm-up, 8 runs (144 atoms): 950 to 1,655 s each on 16 vCPUs (AMD EPYC).", "PBEsol single points without a core hole and with each, in VASP, from a semilocal warm-up, 5 runs (144 atoms): 167 to 782 s each on 16 vCPUs (AMD EPYC).", "PBEsol single point without a core hole, in VASP, from a semilocal warm-up (144 atoms): 140 s on 16 vCPUs (AMD EPYC)."]}